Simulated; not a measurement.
{"formula": "Sb2Se3", "space_group": "Pnma", "property": "core-level shift in X-ray photoemission", "of": {"line": "Se 3d", "reference": "2H-NbSe₂, in space group 194"}, "method": {"name": "r²SCAN without spin–orbit coupling, with a core electron taken out of one atom in a supercell of 60 atoms, and the valence electrons relaxed (ΔSCF). Our own script subtracts the reference crystal's result", "program": "VASP 6.6.1, with our DFT code and pydefect 0.10.1 for a charged supercell's images", "known_error": "In our tests on 31 lines of mostly covalent crystals with a gap and no oxygen or halogen, it missed the measured shifts by 0.3 eV on average, usually too high, and by about 0.9 in diamond, AlN and ZnS, while in ionic oxides most shifts were about 1 eV too high."}, "notes": ["The hole leaves the supercell charged. The screening part includes a correction of +0.12 eV for its periodic images, with the electrons' permittivity of 9.8 to 18.0 that our DFT code gives in r²SCAN.", "Counted from the valence band's top, as the known error's measurements of such crystals are too, a shift tells as much of that top as of the atom's charge. Counted from the Fermi level, as most spectra are, the line would lie higher by up to that top's real distance from the conduction band. The top is r²SCAN's, whose error differs between kinds of state, so a small shift between two crystals with unlike tops may be the functional's.", "The sites of Se are numbered as the structure lists them, and a value without a site is the mean over its atoms.", "A positive shift is a higher binding energy than the reference's. The initial-state part is from the level's depth in the ground state, and the screening part is positive where the hole is screened less well than in the reference. Satellites, vibrations and surfaces are left out.", "The level's depth is from the crystal's own cell, and the screening part from two runs of the supercell with the same settings, with the hole and without. There the hole's atom is a species of its own, and the others may have softer PAW files.", "The reference was calculated at its measured structure.", "The remaining notes are on the crystal's structure and ground state.", "Without spin–orbit coupling, a narrow gap in r²SCAN+rVV10 of a compound of Sb, Te, Hg or Tl can be too wide as well as too narrow."], "structure": {"cell": {"a": 12.011, "b": 3.989, "c": 11.603}, "sites": [["Sb", "4c", 0.0302, 0.25, 0.1709], ["Sb", "4c", 0.3552, 0.25, 0.9615], ["Se", "4c", 0.0531, 0.25, 0.6287], ["Se", "4c", 0.2104, 0.25, 0.306], ["Se", "4c", 0.3721, 0.25, 0.5542]], "relaxed_in": "r²SCAN+rVV10", "starting_structure": "a measured one from the Crystallography Open Database"}, "values": {"binding_energy_from_the_valence_band_top_eV": 53.23, "binding_energy_shift_eV": 0.13, "initial_state_part_eV": 0.04, "screening_part_eV": 0.09, "binding_energy_from_the_valence_band_top_by_site_eV": {"Se1": 53.21, "Se2": 53.26, "Se3": 53.2}, "binding_energy_shift_by_site_eV": {"Se1": 0.11, "Se2": 0.16, "Se3": 0.1}, "initial_state_part_by_site_eV": {"Se1": 0.01, "Se2": 0.11, "Se3": 0.0}, "screening_part_by_site_eV": {"Se1": 0.11, "Se2": 0.05, "Se3": 0.1}, "counted_from": "the valence band's top", "reference_counted_from": "the Fermi level"}, "ground_state": {"method": "r²SCAN+rVV10", "program": "our DFT code", "energy_above_hull_meV_per_atom": 0, "magnetic_order": "none"}, "run_times": {"this_property": ["Our DFT code, r²SCAN DFPT permittivity and Born charges with their ground state (20 atoms, 81 k-points, further k-points of its own for the field's response): 4.5 min on 16 vCPUs (AMD EPYC).", "pydefect, image-charge correction: 2 s on 4 vCPUs (Intel Xeon).", "Its runs, timed or not, include those on its reference."]}}